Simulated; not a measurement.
{"formula": "TaNb6Mo", "space_group": "Cmmm", "property": "electric field gradients and quadrupole couplings", "method": {"name": "r²SCAN", "program": "dft", "known_error": "In our tests on 74 crystals, 83 quadrupole couplings of various elements lay typically 10% from the measured ones, and within 25% four times in five, though small ones can be far off."}, "notes": ["The gradients are for atoms at rest. Vzz is the tensor's principal value of largest size. A coupling is the size of eQVzz/h, for the isotope's tabulated quadrupole moment Q (Stone, IAEA, INDC(NDS)-0833, 2021). A site's number counts its element's sites in the structure's order.", "Spin–orbit coupling is left out, which can move the gradients at and beside Ta. In our tests it moved some heavy elements' by next to nothing, and Bi's in Bi₂Se₃ by over half."], "caution": "Some of these results are doubtful; see the notes after them.", "structure": {"cell": {"a": 6.576, "b": 9.246, "c": 4.651}, "sites": [["Ta", "2a", 0, 0, 0], ["Nb", "4e", 0.25, 0.25, 0], ["Nb", "4h", 0.2588, 0, 0.5], ["Nb", "4j", 0, 0.245, 0.5], ["Mo", "2b", 0.5, 0, 0]], "relaxed_in": "r²SCAN", "starting_structure": "a calculated one from the Alexandria database"}, "values": {"sites": {"Ta": {"Vzz_1e21_V_per_m2": 1.99, "asymmetry": 0.85, "isotope": "181Ta", "quadrupole_coupling_size_MHz": 152, "highest_NQR_line_MHz": 30.1}, "Nb1": {"Vzz_1e21_V_per_m2": -1.79, "asymmetry": 0.95, "Vzz_axis": "at 18° to its shortest bond (to Mo)", "isotope": "93Nb", "quadrupole_coupling_size_MHz": 13.8, "highest_NQR_line_MHz": 2.12}, "Nb2": {"Vzz_1e21_V_per_m2": -2.36, "asymmetry": 0.64, "Vzz_axis": "along c", "isotope": "93Nb", "quadrupole_coupling_size_MHz": 18.2, "highest_NQR_line_MHz": 2.94}, "Nb3": {"Vzz_1e21_V_per_m2": -0.54, "asymmetry": 0.5, "Vzz_axis": "along c", "isotope": "93Nb", "quadrupole_coupling_size_MHz": 4.16, "highest_NQR_line_MHz": 0.679}, "Mo": {"Vzz_1e21_V_per_m2": 0.68, "asymmetry": 0.65, "isotope": "95Mo", "quadrupole_coupling_size_MHz": 0.36, "highest_NQR_line_MHz": 0.101}}}, "ground_state": {"method": "r²SCAN", "program": "dft", "energy_above_hull_meV_per_atom": 25, "magnetic_order": "none"}, "notes_on_the_results": {"notes": ["At Nb3, a coarser mesh of k-points changes the gradient by 10%.", "By Löwdin's projections, Nb1's d orbitals hold 4.35 electrons, and dxy + dx²−y² − (dxz + dyz)/2 − dz² is +0.05, with z along the axis of Vzz; Nb2's d orbitals hold 4.34 electrons, and dxy + dx²−y² − (dxz + dyz)/2 − dz² is +0.01, with z along the axis of Vzz; Nb3's d orbitals hold 4.36 electrons, and dxy + dx²−y² − (dxz + dyz)/2 − dz² is 0.00, with z along the axis of Vzz. These counts move charge from anions to cations, so they compare only between sites with like neighbours, and to about 0.03 electron. A positive imbalance makes Vzz more positive, but uneven p orbitals, which aren't counted, often outweigh it.", "At Ta and Mo, a coarser mesh of k-points may change the gradient by up to a quarter, or by 0.04 × 10²¹ V/m² where it is small.", "Where the asymmetry is near 1, Vzz's sign and axis say little."]}, "run_times": {"this_property": ["r²SCAN single point with electric field gradients, 2 runs (8 atoms): 11 s (1,408 k-points) and 18 s (2,808 k-points) on 16 vCPUs (AMD EPYC).", "r²SCAN single point (8 atoms, 648 k-points): 25 s on 4 vCPUs (AMD EPYC).", "Together these used 9.4 vCPU-minutes."]}}